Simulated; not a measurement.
{"conductor": "Ir (fcc)", "grain_boundary": "asymmetric 52.2° boundary (3 -4 0)/(2 -11 10) (Σ75)", "guest": "C", "series": ["C at the asymmetric 52.2° boundary (3 -4 0)/(2 -11 10) (Σ75) of Ir (fcc)", "3.61 guests per nm² at the asymmetric 52.2° boundary (3 -4 0)/(2 -11 10) (Σ75) of Ir (fcc)"], "method_of_the_energies": "Plane-wave PAW DFT in our DFT code, at 0 K, without vibrations or spin–orbit coupling. The periodic cell has 247 atoms, and two boundaries about 16 Å apart, which an inversion makes alike. r²SCAN relaxed its atoms (to 0.015 eV/Å, on a coarser mesh, and without the program's test for saddles) and its third vector. The energies are single points on a mesh of 18 k-points in the whole zone, in a single layer along the normal, with a Gaussian smearing of 0.15 eV extrapolated to none, and with the search for lower electronic states on. Those in PBEsol and RPBE are on r²SCAN's structures, scaled evenly to each method's own bulk volume. The plane waves fade out smoothly around 570 eV in r²SCAN, 510 eV in PBEsol and 510 eV in RPBE. The segregation energy is the mean cost of moving a guest to the boundary from the perfect crystal, so a negative one favours the boundary. In the perfect crystal the guest has the lowest of 3 forms that r²SCAN relaxed, in holes that a learned potential proposed or in an atom's place. That cell is fixed, and has 144 sites and 70 k-points. Any of the host's atoms that are gained or lost count at the bulk's energy. The clean boundary has the same cutoffs and k-points.", "method_of_the_resistance": "Landauer transmission at zero bias between two semi-infinite perfect crystals, from plane-wave PAW DFT in our DFT code, in r²SCAN, PBEsol, LAK (the meta-GGA of Lebeda, Aschebrock and Kümmel) and PBEsol+SOC (with spin–orbit coupling), all on one structure. The junction's potential comes from a slab of 358 atoms, with about 15 Å or more of each crystal, k-points that span 38 Å or more, a Gaussian smearing of 0.1 eV and no search for lower electronic states. Each crystal's potential comes from a bulk run of its own. The plane waves fade out smoothly around 570 eV in r²SCAN, 510 eV in PBEsol, 570 eV in LAK and 510 eV in PBEsol+SOC. The conductance per area, G, is averaged over the electrons' energies at 300 K, with the atoms at rest, and is summed over 42 inequivalent k-points in r²SCAN, on a fixed mesh of 10×8. With G₁ and G₂ the perfect crystals' ballistic conductances, the specific resistance is 1/G − (1/G₁ + 1/G₂)/2, a formula that takes the arriving electrons' directions to be randomised. 1 fΩ m² is 10⁻¹⁵ Ω m². The junction is one boundary of the periodic cell, cut midway to the next on each side, and not relaxed again. The program's second, refined self-consistent run was left out.", "structure_found_by": "The clean boundary is the lowest that r²SCAN relaxed after a search on learned potentials. Each of its repeats was given 4 guests. 2 independent searches, and one more from their best, made 5,515 trials on the learned NEP89 and PET-MAD-XS, many with annealing, that varied the guests' places and the host's atoms. The learned PET-MAD ranked the best, and another learned potential annealed the lowest again. r²SCAN relaxed 10 candidates, and this is the lowest that ended soundly, as the relaxation's mesh ranked them. No larger repeat was tried, and the search kept the boundary to a layer about 10 Å thick. The host could rebuild, so the added resistance includes any change of the host's own form, and the segregation energy any gain that the clean boundary's search had missed.", "tests": "For three lone O and C atoms at such boundaries in Ru and Cu, finer meshes at the boundary changed the segregation energy by at most 0.025 eV (2.5%). A finer sum over k-points, with 15 Å of each crystal in place of 11, changed the added resistance by at most 3% of itself. Thicker grains weren't tested with a guest. Without one, grains about 1.7 times as thick changed the resistance by 7% in MoSi2, by 4% in Cu and by under 2% in seven other conductors. On 15 ordered grain boundaries in 11 conductors, 25 Å of each crystal in the slab changed the resistance by at most 0.5%. As a second code, SIESTA with TBtrans repeated 21 of our smaller general boundaries and faults in PBEsol, on the same structures and by the same formula. Of those, 9 had guests, and all were drawn at random. Our DFT code's whole resistance differed from SIESTA's by a median 0.9%, and by at most 19%.", "lab_check": "We found no usable measurement of what a known amount of an impurity adds to a boundary's resistance. On elemental metals' clean boundaries this method missed its lab check, as in earlier studies, since real polycrystals resisted up to several times as much. These energies haven't been compared with measurements.", "geometry": {"chosen": "At random, from the boundaries with unlike planes on the two sides that fit a small periodic cell, are turned by over 15° and lie over 10° from a symmetric one, leaving out those near Σ3 to Σ11. It stands for a general boundary, but isn't a draw from a real film's.", "lower grain": {"plane": "(3 -4 0)", "along_x": "[4 3 1]"}, "upper grain": {"plane": "(2 -11 10)", "along_x": "[5 0 -1]"}, "disorientation_deg": 52.2, "that_smallest_equivalent_rotation's_axis_from_the_boundary's_normal_deg": 90, "sigma": 75, "largest_strain_of_either_grain_in_the_plane_percent": 0.0, "r²SCAN_lattice_constants_A": [3.845, 3.845, 3.845]}, "guests_per_nm2": 3.61, "segregation_energy_eV": {"r²SCAN": -1.93, "PBEsol": -1.81, "RPBE": -1.69}, "resistance": {"r²SCAN": {"specific_resistance_fOhm_m2": 0.667, "conductance_per_fOhm_m2": 0.8614, "perfect_crystal's_ballistic_conductance_per_fOhm_m2": {"lower grain": 2.04, "upper grain": 2.01}, "percent_of_channels_reflected": {"lower grain": 57.8, "upper grain": 57.1}, "percent_that_must_reflect_for_want_of_a_channel_at_the_same_wavevector_of_this_cell": {"lower grain": 4.0, "upper grain": 3.0}, "change_in_the_resistance_on_every_other_k_point_percent": 0.2}, "PBEsol": {"specific_resistance_fOhm_m2": 0.652, "conductance_per_fOhm_m2": 0.8761, "perfect_crystal's_ballistic_conductance_per_fOhm_m2": {"lower grain": 2.06, "upper grain": 2.03}, "percent_of_channels_reflected": {"lower grain": 57.5, "upper grain": 56.8}, "percent_that_must_reflect_for_want_of_a_channel_at_the_same_wavevector_of_this_cell": {"lower grain": 4.0, "upper grain": 3.0}, "change_in_the_resistance_on_every_other_k_point_percent": 0.4}, "LAK": {"specific_resistance_fOhm_m2": 0.697, "conductance_per_fOhm_m2": 0.8334, "perfect_crystal's_ballistic_conductance_per_fOhm_m2": {"lower grain": 2.01, "upper grain": 1.97}, "percent_of_channels_reflected": {"lower grain": 58.5, "upper grain": 57.8}, "percent_that_must_reflect_for_want_of_a_channel_at_the_same_wavevector_of_this_cell": {"lower grain": 4.0, "upper grain": 3.0}, "change_in_the_resistance_on_every_other_k_point_percent": 0.0}, "PBEsol+SOC": {"specific_resistance_fOhm_m2": 0.685, "conductance_per_fOhm_m2": 0.8321, "perfect_crystal's_ballistic_conductance_per_fOhm_m2": {"lower grain": 1.95, "upper grain": 1.92}, "percent_of_channels_reflected": {"lower grain": 57.3, "upper grain": 56.7}, "percent_that_must_reflect_for_want_of_a_channel_at_the_same_wavevector_of_this_cell": {"lower grain": 4.0, "upper grain": 3.0}, "change_in_the_resistance_on_every_other_k_point_percent": 0.2}}, "its_range_across_methods_as_percent_of_their_mean": 6.7, "resistivity_that_one_such_boundary_across_a_line_every_10_nm_would_add_uOhm_cm": {"r²SCAN": 6.67, "PBEsol": 6.52, "LAK": 6.97, "PBEsol+SOC": 6.85}, "the_clean_boundary": {"r²SCAN_energy_J_m2": 1.83, "specific_resistance_fOhm_m2": {"r²SCAN": 0.587, "PBEsol": 0.573, "LAK": 0.616, "PBEsol+SOC": 0.612}}, "added_resistance": {"fOhm_m2": {"r²SCAN": 0.08, "PBEsol": 0.08, "LAK": 0.081, "PBEsol+SOC": 0.073}, "as_percent_of_the_clean": {"r²SCAN": 13.7, "PBEsol": 13.9, "LAK": 13.2, "PBEsol+SOC": 11.9}, "agreement": "Every method has the resistance rise.", "fOhm_m2_on_every_other_k_point": {"r²SCAN": 0.081, "PBEsol": 0.081, "LAK": 0.08, "PBEsol+SOC": 0.075}}, "the_boundary": {"about": "In r²SCAN, against the perfect crystal with as many atoms. An atom is disturbed if its dozen or so nearest neighbours lie, as a root mean square, over 0.27 Å from their places on either side. Those counts, the distances and the holes are of the host's atoms alone. A guest's neighbours reach to 1.25 times its shortest bond to another element, allowing for the atoms' sizes.", "guests": [{"height_over_the_boundary's_plane_A": -0.7, "neighbours_A": [["Ir", 1.94], ["Ir", 1.96], ["Ir", 2.01], ["Ir", 2.03]], "Voronoi_volume_A3": 11.4, "Bader_charge_e": -0.47}, {"height_over_the_boundary's_plane_A": 0.3, "neighbours_A": [["Ir", 2.01], ["Ir", 2.02], ["Ir", 2.04], ["Ir", 2.06], ["Ir", 2.09]], "Voronoi_volume_A3": 10.5, "Bader_charge_e": -0.61}, {"height_over_the_boundary's_plane_A": -1.4, "neighbours_A": [["Ir", 1.94], ["Ir", 1.96], ["Ir", 1.99], ["Ir", 2.01]], "Voronoi_volume_A3": 11.4, "Bader_charge_e": -0.47}, {"height_over_the_boundary's_plane_A": -0.2, "neighbours_A": [["Ir", 1.94], ["Ir", 1.96], ["Ir", 2.0], ["Ir", 2.07]], "Voronoi_volume_A3": 11.5, "Bader_charge_e": -0.49}], "the_guest_in_the_bulk": {"sort": "an added atom", "neighbours_A": [["Ir", 2.03], ["Ir", 2.03], ["Ir", 2.03], ["Ir", 2.03], ["Ir", 2.03], ["Ir", 2.03]], "Voronoi_volume_A3": 8.4, "Bader_charge_e": -0.67}, "with_the_guests": {"repeat's_area_A2": 110.9, "excess_volume_A3_per_A2": 0.56, "disturbed_atoms_per_nm2": 37.0, "thickness_of_their_layer_A": 7.9, "change_in_pairs_within_3.28_A_per_nm2": {"Ir–Ir": -27.1}, "shortest_distances_A": {"Ir–Ir": {"here": 2.49, "in_the_bulk": 2.72}}, "roomiest_hole's_distance_to_its_atoms_A": {"here": 2.22, "in_the_bulk": 1.92}}, "clean": {"repeat's_area_A2": 110.9, "excess_volume_A3_per_A2": 0.33, "disturbed_atoms_per_nm2": 36.1, "thickness_of_their_layer_A": 7.7, "change_in_pairs_within_3.28_A_per_nm2": {"Ir–Ir": -25.3}, "shortest_distances_A": {"Ir–Ir": {"here": 2.49, "in_the_bulk": 2.72}}, "roomiest_hole's_distance_to_its_atoms_A": {"here": 2.28, "in_the_bulk": 1.92}}}, "structure": {"repeat_in_the_plane_A": [[9.8028, 0.0, 0.0], [2.2622, 11.3109, 0.0]], "lower_crystal": {"fills_the_heights_below_A": 0.0, "vectors_A": [[0.7541, 3.7703, 0.0], [-9.0487, 3.7703, 0.0], [-2.6392, 0.5278, 0.3845]], "atoms_A": [["Ir", 2.074, 3.506, -0.192]]}, "atoms_between_A": [["Ir", 9.991, 7.812, 0.178], ["Ir", 9.231, 4.031, 0.186], ["Ir", 8.483, 0.261, 0.19], ["Ir", 7.345, 8.324, 0.558], ["Ir", 5.841, 0.792, 0.591], ["Ir", 6.605, 4.582, 0.599], ["Ir", 4.705, 8.848, 0.923], ["Ir", 3.954, 5.085, 0.97], ["Ir", 3.201, 1.327, 0.984], ["Ir", 1.306, 5.612, 1.323], ["Ir", 2.073, 9.388, 1.35], ["Ir", 0.558, 1.865, 1.368], ["Ir", 9.23, 9.92, 1.676], ["Ir", 8.489, 6.147, 1.72], ["Ir", 7.726, 2.369, 1.777], ["Ir", 6.591, 10.441, 2.097], ["Ir", 5.844, 6.667, 2.107], ["Ir", 5.085, 2.899, 2.112], ["Ir", 3.955, 10.972, 2.48], ["Ir", 3.196, 7.209, 2.482], ["Ir", 2.455, 3.446, 2.517], ["Ir", 10.371, 7.728, 2.849], ["Ir", 8.841, 0.193, 2.86], ["Ir", 9.603, 3.942, 2.915], ["Ir", 6.998, 4.472, 3.255], ["Ir", 7.723, 8.234, 3.257], ["Ir", 6.214, 0.712, 3.319], ["Ir", 5.058, 8.768, 3.585], ["Ir", 3.584, 1.25, 3.645], ["Ir", 4.343, 5.045, 3.663], ["Ir", 1.687, 5.545, 3.981], ["Ir", 0.953, 1.773, 4.011], ["Ir", 2.445, 9.461, 4.097], ["Ir", 9.625, 9.807, 4.332], ["Ir", 8.889, 6.109, 4.378], ["Ir", 8.081, 2.168, 4.556], ["Ir", 6.911, 10.333, 4.728], ["Ir", 6.252, 6.581, 4.782], ["Ir", 5.45, 2.866, 4.791], ["Ir", 3.581, 7.13, 5.162], ["Ir", 2.912, 3.429, 5.19], ["Ir", 10.813, 7.604, 5.492], ["Ir", 2.353, -0.001, 5.588], ["C", 2.695, 10.786, 5.59], ["Ir", 10.087, 3.777, 5.638], ["Ir", 7.335, 4.427, 5.926], ["Ir", 6.199, 0.779, 6.156], ["Ir", 5.504, 8.605, 6.181], ["C", 9.331, 10.278, 6.193], ["Ir", 8.263, 8.547, 6.245], ["Ir", 4.795, 4.959, 6.359], ["Ir", 9.786, 1.165, 6.484], ["C", 1.96, 4.237, 6.757], ["Ir", 2.781, 9.243, 6.764], ["Ir", 9.414, 5.997, 6.995], ["Ir", 3.841, 1.853, 7.111], ["C", 8.826, 4.007, 7.218], ["Ir", 2.421, 6.05, 7.281], ["Ir", 6.514, 10.597, 7.354], ["Ir", 6.821, 6.619, 7.368], ["Ir", 7.62, 2.388, 7.644], ["Ir", 10.252, 10.956, 7.779], ["Ir", 10.495, 8.231, 8.018], ["Ir", 1.596, 2.942, 8.181], ["Ir", 1.931, 0.272, 8.262], ["Ir", 4.586, 8.915, 8.558], ["Ir", 5.287, 3.527, 8.645], ["Ir", 4.753, 6.206, 8.685], ["Ir", 5.727, 0.859, 8.818], ["Ir", 8.31, 9.42, 8.96], ["Ir", 9.137, 4.139, 9.198], ["Ir", 8.653, 6.817, 9.267], ["Ir", 9.494, 1.368, 9.28], ["Ir", 2.315, 9.978, 9.428], ["Ir", 2.628, 7.312, 9.655], ["Ir", 2.973, 4.642, 9.707], ["Ir", 3.442, 1.946, 9.792], ["Ir", 6.079, 10.549, 10.014], ["Ir", 6.402, 7.829, 10.105], ["Ir", 6.793, 5.189, 10.197], ["Ir", 7.199, 2.529, 10.326], ["Ir", 9.849, 11.096, 10.481], ["Ir", 10.199, 8.421, 10.677], ["Ir", 10.558, 5.735, 10.782], ["Ir", 1.148, 3.055, 10.863], ["Ir", 1.529, 0.36, 10.97], ["Ir", 4.183, 8.974, 11.173], ["Ir", 4.521, 6.283, 11.303], ["Ir", 4.907, 3.6, 11.349], ["Ir", 5.312, 0.92, 11.493], ["Ir", 7.931, 9.53, 11.65], ["Ir", 8.313, 6.838, 11.843], ["Ir", 8.683, 4.148, 11.902], ["Ir", 9.057, 1.451, 11.996], ["Ir", 11.708, 10.084, 12.168], ["Ir", 2.285, 7.4, 12.324], ["Ir", 2.653, 4.699, 12.411], ["Ir", 3.029, 2.011, 12.517], ["Ir", 5.675, 10.637, 12.681], ["Ir", 6.048, 7.946, 12.826], ["Ir", 6.43, 5.254, 12.926], ["Ir", 6.802, 2.574, 13.028], ["Ir", 9.447, 11.191, 13.179], ["Ir", 9.819, 8.502, 13.343], ["Ir", 10.198, 5.808, 13.464], ["Ir", 0.773, 3.115, 13.555], ["Ir", 1.158, 0.435, 13.689], ["Ir", 3.791, 9.062, 13.856], ["Ir", 4.161, 6.362, 13.973], ["Ir", 4.549, 3.664, 14.062], ["Ir", 4.928, 0.984, 14.207], ["Ir", 7.564, 9.609, 14.345], ["Ir", 7.937, 6.922, 14.498], ["Ir", 8.318, 4.225, 14.588], ["Ir", 8.691, 1.535, 14.704], ["Ir", 11.335, 10.162, 14.853], ["Ir", 1.912, 7.475, 14.994], ["Ir", 2.29, 4.776, 15.091], ["Ir", 2.664, 2.086, 15.22], ["Ir", 5.301, 10.713, 15.367], ["Ir", 5.68, 8.025, 15.499], ["Ir", 6.05, 5.33, 15.614], ["Ir", 6.435, 2.642, 15.736], ["Ir", 9.071, 11.263, 15.878]], "upper_crystal": {"fills_the_heights_above_A": 15.942, "vectors_A": [[9.8028, 0.0, 0.0], [2.2622, 11.3109, 0.0], [0.377, -2.6895, 0.1282]], "atoms_A": [["Ir", 6.809, -0.048, 15.878]]}}, "run_times": ["search for the boundary's low forms, on the learned potentials NEP89, PET-MAD-XS and PET-MAD, 3 runs: 3,966 to 3,979 s each on 32 vCPUs (AMD EPYC, Intel Xeon).", "anneals by molecular dynamics, and relaxations with a learned potential, and not DFT (247 atoms): 701 s on one shared H100.", "r²SCAN relaxation of a form of the boundary, in our DFT code, 10 runs (247 atoms): 20 to 38 s each on one H100.", "r²SCAN relaxation of the clean boundary, in our DFT code (239 atoms): 13 s on one H200.", "relaxations of the guest in the perfect crystal's holes, on the learned potential PET-MAD (145 atoms): 71 s on 32 vCPUs (AMD EPYC).", "r²SCAN relaxation of the guest in the perfect crystal, in our DFT code, 3 runs (144 to 145 atoms): 13 to 32 s each on one H200.", "r²SCAN single point of the perfect supercell, in our DFT code, 2 runs (144 atoms): 12 to 70 s each on one H200.", "r²SCAN single point of the guest in the perfect crystal, in our DFT code (145 atoms): 108 s on one H200.", "PBEsol relaxation of the bulk, in our DFT code (1 atoms): 6 s on 16 vCPUs (AMD EPYC).", "PBEsol single point of the guest in the perfect crystal, in our DFT code (145 atoms): 63 s on one H200.", "PBEsol single point of the perfect supercell, in our DFT code (144 atoms): 47 s on one H200.", "RPBE relaxation of the bulk, in our DFT code (1 atoms): 9 s on 16 vCPUs (AMD EPYC).", "RPBE single point of the guest in the perfect crystal, in our DFT code (145 atoms): 61 s on one H200.", "RPBE single point of the perfect supercell, in our DFT code (144 atoms): 40 s on one H200.", "r²SCAN single point of the bicrystal with its guests, in our DFT code (247 atoms): 96 s on one H100.", "r²SCAN single points of the grains' perfect crystals, in our DFT code (1 atoms): 13 s on one H200.", "PBEsol single point of the bicrystal with its guests, in our DFT code (247 atoms): 50 s on one H100.", "PBEsol single points of the grains' perfect crystals, in our DFT code (1 atoms): 9 s on one H200.", "RPBE single point of the bicrystal with its guests, in our DFT code (247 atoms): 62 s on one H100.", "RPBE single points of the grains' perfect crystals, in our DFT code (1 atoms): 13 s on one H200.", "r²SCAN single point of the bicrystal, in our DFT code (239 atoms): 85 s on one H200.", "PBEsol single point of the bicrystal, in our DFT code (239 atoms): 45 s on one H200.", "RPBE single point of the bicrystal, in our DFT code (239 atoms): 49 s on one H200.", "r²SCAN transmission in our DFT code (358 atoms): 387 s on one H100.", "PBEsol transmission in our DFT code (358 atoms): 320 s on one H100.", "LAK transmission in our DFT code (358 atoms): 391 s on one H100.", "transmission in our DFT code, with no result as it ran out of memory: 255 s on one H100.", "PBEsol+SOC transmission in our DFT code, in which at least one calculation stopped for want of memory, 2 runs: 6 to 869 s each on 32 vCPUs (AMD EPYC, Intel Xeon).", "PBEsol+SOC transmission in our DFT code, 2 runs (354 to 358 atoms): 4,634 to 8,135 s each on one H100.", "r²SCAN transmission in our DFT code (354 atoms): 348 s on one H200.", "PBEsol transmission in our DFT code (354 atoms): 281 s on one H200.", "LAK transmission in our DFT code (354 atoms): 348 s on one H200.", "transmission in our DFT code, with no result as it ran out of memory: 138 s on one H200.", "r²SCAN relaxation of the boundary with its guests taken out again, in our DFT code (239 atoms): 29 s on one H100."]}